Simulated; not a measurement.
{"formula": "C11H8ClN3O", "space_group": "P-1", "property": "Bader charges", "method": {"name": "r²SCAN+rVV10, with Bader's analysis of the density", "program": "our DFT code", "known_error": "In our tests on over 100 crystals, our DFT code's and VASP's mean charges of an element differed by 0.01 e in the median, and by about 0.3 e at most, in perchlorates, where our DFT code's match a calculation with all the electrons."}, "notes": ["Sites are numbered by element in the order of the structure's list, and are given only where an element's atoms differ by 0.05 e or more.", "A Bader charge is not an oxidation state: in a salt it's usually smaller, and in an alloy it also counts how the atoms share the space.", "Our own script averages the atoms' charges, and gives any maximum of the density on a bond between two like atoms of a non-metal or metalloid to those atoms.", "The remaining notes are on the crystal's structure and ground state.", "In a crystal of molecules, the gap in r²SCAN+rVV10 was typically 35 to 45% narrower than by G₀W₀ in our tests."], "structure": {"cell": {"a": 5.811, "b": 7.067, "c": 12.967, "alpha": 99.9, "beta": 97.62, "gamma": 110.93}, "sites": [["C", "2i", 0.0273, 0.2097, 0.4526], ["C", "2i", 0.0436, 0.4751, 0.7322], ["C", "2i", 0.05, 1.0013, 0.7587], ["C", "2i", 0.0787, 0.6456, 0.3807], ["C", "2i", 0.1074, 0.4803, 0.2002], ["C", "2i", 0.1941, 0.1147, 0.2999], ["C", "2i", 0.2177, 0.9089, 0.6067], ["C", "2i", 0.2321, 0.2195, 0.405], ["C", "2i", 0.2363, 0.6866, 0.9347], ["C", "2i", 0.2551, 0.0144, 0.7123], ["C", "2i", 0.3881, 0.6436, 0.8672], ["H", "2i", 0.2652, 0.3738, 0.5993], ["H", "2i", 0.3082, 0.5301, 0.2304], ["H", "2i", 0.3172, 0.7724, 0.0174], ["H", "2i", 0.3538, 0.125, 0.2636], ["H", "2i", 0.3775, 0.9243, 0.5701], ["H", "2i", 0.4221, 0.3071, 0.4515], ["H", "2i", 0.4448, 0.1096, 0.7574], ["H", "2i", 0.41, 0.3054, 0.1039], ["O", "2i", 0.3069, 0.7016, 0.4128], ["N", "2i", 0.0115, 0.3746, 0.0987], ["N", "2i", 0.0824, 0.3177, 0.5598], ["N", "2i", 0.2919, 0.5375, 0.7656], ["Cl", "2i", 0.0933, 0.132, 0.8905]], "relaxed_in": "r²SCAN+rVV10", "starting_structure": "a measured one from the Crystallography Open Database"}, "values": {"mean_charges_e": {"C": 0.38, "H": 0.14, "O": -1.23, "N": -1.29, "Cl": -0.25}, "charges_of_unlike_sites_e": {"C1": 0.39, "C2": 0.56, "C3": 0.03, "C4": 1.54, "C5": 0.58, "C6": 0.01, "C7": 0.0, "C8": -0.01, "C9": 0.58, "C10": 0.01, "C11": 0.55, "H1": 0.47, "H2": 0.11, "H3": 0.08, "H4": 0.08, "H5": 0.13, "H6": 0.1, "H7": 0.06, "H8": 0.11, "N1": -1.26, "N2": -1.33, "N3": -1.29}, "mean_basin_volumes_Å3": {"C": 9.4, "H": 5.7, "O": 16.7, "N": 14.4, "Cl": 29.6}}, "ground_state": {"method": "r²SCAN+rVV10", "program": "our DFT code", "energy_above_hull_meV_per_atom": 284, "magnetic_order": "none"}, "run_times": {"this_property": ["Our DFT code, r²SCAN+rVV10 single point with Bader charges (48 atoms, 96 k-points): 32 s on 16 vCPUs (AMD EPYC)."]}}